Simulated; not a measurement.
{"formula": "Ta2WSe2S4", "space_group": "P3m1", "property": "Bader charges", "method": {"name": "r²SCAN+rVV10, with Bader's analysis of the density", "program": "our DFT code", "known_error": "In our tests on over 100 crystals, our DFT code's and VASP's mean charges of an element differed by 0.01 e in the median, and by about 0.3 e at most, in perchlorates, where our DFT code's match a calculation with all the electrons."}, "notes": ["A Bader charge is not an oxidation state: in a salt it's usually smaller, and in an alloy it also counts how the atoms share the space.", "Our own script averages the atoms' charges, and gives any maximum of the density on a bond between two like atoms of a non-metal or metalloid to those atoms.", "The values leave out spin–orbit coupling."], "caution": "Some of these results are doubtful; see the notes after them.", "structure": {"cell": {"a": 3.317, "c": 19.406}, "sites": [["Ta", "1a", 0, 0, 0], ["Ta", "1b", "1/3", "2/3", 0.3176], ["W", "1a", 0, 0, 0.6449], ["Se", "1b", "1/3", "2/3", 0.5594], ["Se", "1b", "1/3", "2/3", 0.7304], ["S", "1a", 0, 0, 0.2374], ["S", "1a", 0, 0, 0.398], ["S", "1b", "1/3", "2/3", 0.0802], ["S", "1b", "1/3", "2/3", 0.9196]], "relaxed_in": "r²SCAN+rVV10", "starting_structure": "a calculated one from the Alexandria database"}, "values": {"mean_charges_e": null}, "ground_state": {"method": "r²SCAN+rVV10", "program": "our DFT code", "energy_above_hull_meV_per_atom": 21, "magnetic_order": "ferromagnetic", "kind_of_order_is_decided_in_this_method": false}, "notes_on_the_results": {"notes": ["A run for this analysis departs from the ground state's: a moment differs by 0.69 μB. So one of the two isn't converged, or they are in different states. For that reason its figures, which follow, don't count as the crystal's values.", "Bader charges, in e, as each element's mean: Ta +1.86, W +1.18, Se −0.57 and S −0.94.", "The atoms' regions have mean volumes, in Å³, of: Ta 12.6, W 14.3, Se 25.2 and S 23.8.", "The remaining notes are on the crystal's structure and ground state.", "The magnetic order is undecided, since the lowest states are too close to rank with confidence. DFT often gives a metal weak moments that the real one lacks, so this one's may not be real."]}, "run_times": {"this_property": ["Our DFT code, r²SCAN+rVV10 single point with Bader charges (9 atoms, 450 k-points, spin-polarised): 7.2 min on 16 vCPUs (AMD EPYC)."]}}